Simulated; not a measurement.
{"formula": "MgZnO2", "space_group": "Pmc2_1", "property": "a dopant's or impurity's charge states, levels and formation energy", "of": {"defect": "Cr on Mg's site"}, "series": ["Guests on Mg's site in MgZnO2 (Pmc2_1)", "Cr on Mg's site in different crystals"], "results": {"r²SCAN": {"method": {"name": "r²SCAN supercell at one k-point, searched from several starting structures in PBEsol, corrected for its size, and set against HSE06's band edges, with the energies of the states that are stable or nearly so from a larger supercell of 160 atoms", "program": "VASP 6.6.1 for the supercells and the alignment of the band edges, and our DFT code for the host's permittivities, gap in HSE06 and competing phases, with our own scripts for the search, the relaxations and the size correction", "known_error": "As it's run here, against 45 measured levels of 3d metals on a site (19 in Si or Ge), this method was 0.21 eV off on average, or 17% of the gap (101% at worst), and mostly too high, where guessing mid-gap is 24% off. Any that it didn't find in the gap (8) count as at its edge. That missed our pass mark, since it often mistook the change from one guest to another. As it's run here, 30 levels of 3d metals were 0.19 eV from measured ones on average, or 22% of their mean depth, and mostly too high. Any that it didn't find in the gap (1) count as at its edge. The tests of the method as it's run here weren't blind: the calculation, and our rules for which values count, were refined after results on those cases had been seen, though nothing was fitted to them. With earlier builds and no larger supercell, a blind test passed our mark on 28 levels of Ti to Cu, nearly all in tetrahedral semiconductors, whose depths were 0.18 eV from measured ones on average (21% of the mean depth), though both in gaps of over 3.5 eV were 0.8 eV too high. Formation energies were checked only for 8 interstitial 3d metals in Si, and were 0.43 eV (16%) from measured ones on average, and mostly too low.", "formation_energies": "They are VASP's, all lowered by 0.18 eV, which is our DFT code's difference from it on single points at a charge of +2, each with its own elements. That is because VASP's PAW files here are lighter."}, "values": {"host_band_gap_in_HSE06_eV": 3.87, "stable_charges": [3, 2, 1, 0], "further_charges_may_be_stable": true, "transition_levels": [{"charges": "+3/+2", "above_valence_band_eV": 0.11, "below_conduction_band_eV": 3.75}, {"charges": "+2/+1", "above_valence_band_eV": 2.16, "below_conduction_band_eV": 1.7}, {"charges": "+1/0", "above_valence_band_eV": 3.5, "below_conduction_band_eV": 0.36}], "formation_energy_with_fermi_level_at_valence_band_top_eV": {"+4": -3.13, "+3": -3.79, "+2": -3.68, "+1": -1.51, "0": 1.99}, "formation_energy_with_fermi_level_in_mid_gap_eV": 0.19, "growth_for_these_energies": {"favours_the_defect": "most", "chemical_potentials_from_elements_at_0_K_eV": {"Cr": -1.46, "Mg": -2.66}, "in_equilibrium_with": ["the phases into which the crystal would decompose, in its place", "elemental Zn", "solid ZnO from the Materials Project", "solid ZnCr₂O₄ from the Materials Project", "solid MgO from the Materials Project"]}, "unpaired_electrons": {"+3": 1, "+2": 2, "+1": 3, "0": 4}, "capture_of_a_carrier": {"charge_before": 1, "captures": "hole", "zero_phonon_line_eV": 2.16, "relaxation_energy_eV": 1.18, "mean_phonon_energy_meV": 66, "huang_rhys_factor": 17.9, "classical_barrier_to_nonradiative_capture_eV": 0.21, "emission_peak_if_radiative_eV": 0.99, "emission_width_at_300_K_eV": 0.71}}, "bader_charges": {"method": "Bader's partition of r²SCAN's density in our DFT code, on VASP's structures and spins, in units of e. They are usually much smaller than formal charges.", "by_the_cell's_charge": {"+3": {"guest": 2.11, "atom_that_it_replaces": 1.74, "nearest_neighbours": [{"element": "O", "count": 4, "mean_charge": -1.15, "in_the_perfect_crystal": -1.5}]}, "+2": {"guest": 2.0, "atom_that_it_replaces": 1.74, "nearest_neighbours": [{"element": "O", "count": 4, "mean_charge": -1.26, "in_the_perfect_crystal": -1.5}]}, "+1": {"guest": 1.79, "atom_that_it_replaces": 1.74, "nearest_neighbours": [{"element": "O", "count": 4, "mean_charge": -1.36, "in_the_perfect_crystal": -1.5}]}, "0": {"guest": 1.42, "atom_that_it_replaces": 1.74, "nearest_neighbours": [{"element": "O", "count": 4, "mean_charge": -1.42, "in_the_perfect_crystal": -1.5}]}}}, "second_code": {"method": "Our DFT code repeated the stable states in r²SCAN as single points on VASP's structures and spins, with its own PAW files and its own energies of the elements. It then searched each for a lower electronic state, with the spin free and the atoms held. The structures, the band edges, any change in a larger supercell and any hydrogen-like estimate are taken from the first calculation, so those aren't checked.", "levels_above_valence_band": {"(+3/+2)": {"VASP_eV": 0.11, "dft_eV": 0.16, "difference_as_percent_of_the_gap": 1.2}, "(+2/+1)": {"VASP_eV": 2.16, "dft_eV": 2.21, "difference_as_percent_of_the_gap": 1.2}, "(+1/0)": {"VASP_eV": 3.5, "dft_eV": 3.55, "difference_as_percent_of_the_gap": 1.2}}, "formation_energy_from_the_elements_in_mid_gap": {"dft_eV": 1.39, "difference_as_percent": -11.7}, "search_by_charge": {"+3": "It found no state more than 0.05 eV lower.", "+2": "It found no state more than 0.05 eV lower.", "+1": "It found no state more than 0.05 eV lower.", "0": "It found no state more than 0.05 eV lower."}}}, "HSE06": {"method": {"name": "HSE06 supercell at one k-point, with the atoms relaxed from where r²SCAN left them after a search in PBEsol, and corrected for its size, with r²SCAN's changes of energy in a larger supercell of 160 atoms", "program": "Our DFT code, after the semilocal runs in VASP 6.6.1, with our own scripts for the search, the relaxations and the size correction", "known_error": "As it's run here, against 45 measured levels of 3d metals on a site (19 in Si or Ge), this method was 0.18 eV off on average, or 16% of the gap (101% at worst), where guessing mid-gap is 24% off. Any that it didn't find in the gap (7) count as at its edge. That missed our pass mark, since it often mistook the change from one guest to another. As it's run here, 30 levels of 3d metals were 0.18 eV from measured ones on average, or 21% of their mean depth. Any that it didn't find in the gap (5) count as at its edge. The tests of the method as it's run here weren't blind: the calculation, and our rules for which values count, were refined after results on those cases had been seen, though nothing was fitted to them."}, "values": {"host_band_gap_eV": 3.87, "stable_charges": [2, 1, 0], "further_charges_may_be_stable": true, "transition_levels": [{"charges": "+2/+1", "above_valence_band_eV": 1.85, "below_conduction_band_eV": 2.01}, {"charges": "+1/0", "above_valence_band_eV": 3.26, "below_conduction_band_eV": 0.61}], "capture_of_a_carrier": {"charge_before": 2, "captures": "electron", "zero_phonon_line_eV": 2.01, "relaxation_energy_eV": 1.35, "mean_phonon_energy_meV": 86, "huang_rhys_factor": 15.7, "classical_barrier_to_nonradiative_capture_eV": 0.08, "emission_peak_if_radiative_eV": null, "emission_width_at_300_K_eV": null}}}, "DD-RSH-CAM": {"method": {"name": "DD-RSH-CAM supercell at one k-point, with the atoms relaxed from where r²SCAN left them after a search in PBEsol, and corrected for its size, with r²SCAN's changes of energy in a larger supercell of 160 atoms", "program": "Our DFT code, after the semilocal runs in VASP 6.6.1, with our own scripts for the search, the relaxations and the size correction", "known_error": "As it's run here, against 42 measured levels of 3d metals on a site (19 in Si or Ge), this method was 0.23 eV off on average, or 19% of the gap (89% at worst), where guessing mid-gap is 24% off. Any that it didn't find in the gap (7) count as at its edge. That missed our pass mark, since it often mistook the change from one guest to another. It gave no value for 3 more. As it's run here, 27 levels of 3d metals were 0.44 eV from measured ones on average, or 51% of their mean depth. We count that as a miss. Any that it didn't find in the gap (7) count as at its edge. It gave no value for 3 more, which may be the harder ones. The tests of the method as it's run here weren't blind: the calculation, and our rules for which values count, were refined after results on those cases had been seen, though nothing was fitted to them."}, "values": {"host_band_gap_eV": 5.73, "stable_charges": [2, 1, 0], "further_charges_may_be_stable": true, "transition_levels": [{"charges": "+2/+1", "above_valence_band_eV": 2.35, "below_conduction_band_eV": 3.38}, {"charges": "+1/0", "above_valence_band_eV": 4.31, "below_conduction_band_eV": 1.42}], "capture_of_a_carrier": {"charge_before": 2, "captures": "electron", "zero_phonon_line_eV": 3.38, "relaxation_energy_eV": 1.61, "mean_phonon_energy_meV": 91, "huang_rhys_factor": 17.7, "classical_barrier_to_nonradiative_capture_eV": 0.48, "emission_peak_if_radiative_eV": 1.77, "emission_width_at_300_K_eV": 0.93}}}}, "formation_energy_from_the_elements_in_mid_gap": {"about": "The guest comes from its element at 0 K, and any atom that it replaces returns to its own, so no compound limits their chemical potentials. The Fermi level is in the middle of HSE06's gap, and each method has its own lowest charge there. The elements have r²SCAN's structures and magnetic orders in each method, but for weak moments and moves worth under 0.05 eV, and any change that r²SCAN found in a larger supercell is added in each. Unless it's noted otherwise, the r²SCAN and rev-vdW-DF2 values are VASP's, shifted by our DFT code's difference from it on single points in r²SCAN. The HSE06 value comes from the same code and supercells as its levels, with no dispersion forces. The rev-vdW-DF2 value comes from single points in VASP on r²SCAN's structures and spins, at each charge within 0.5 eV of the lowest in r²SCAN. HSE06's and rev-vdW-DF2's formation energies haven't been checked against measurements. The charge in mid-gap is +2 in r²SCAN, +1 in HSE06, +2 in rev-vdW-DF2. HSE06's value rests on elemental Cr, and a hybrid is poorly suited to a magnetic metal.", "r²SCAN": {"program": "VASP, shifted towards our DFT code", "charge": 2, "energy_eV": 1.39}, "HSE06": {"program": "our DFT code", "charge": 1, "energy_eV": 1.35, "by_charge_with_fermi_level_at_valence_band_top_eV": {"+2": -2.44, "+1": -0.59, "0": 2.67}}, "rev-vdW-DF2": {"program": "VASP, shifted towards our DFT code", "charge": 2, "energy_eV": 1.57}, "agreement": {"on_the_sign": "they agree", "spread_eV": 0.22, "spread_as_percent_of_the_mean_size": 15}}, "explaining_quantities": {"about": "These are for the first supercell, and the charges that came out stable, except those whose energy is only an estimate. Each functional relaxes from the last one's structure, and stops once it's predicted to gain under 8 meV more (16 in r²SCAN, after its first step), so distances may be a few hundredths of an Å off its own minimum, or still the last one's. One k-point can split bonds that should be equal, by as much as 6% for a soft centre in a narrow gap, and so a splitting of that size doesn't show a real distortion. A guest's move off its site may be false too. Orbitals are Kohn–Sham ones at the supercell's one k-point, which misses the band edges, and count from that functional's own valence-band top with no correction for the cell's charge, so they aren't transition levels. The nearest atoms needn't all be bonded.", "host_band_edges_on_r²SCAN's_structure_with_the_mean_potentials_aligned": {"r²SCAN": {"valence_band_top_eV": 0.0, "conduction_band_bottom_eV": 2.66}, "HSE06": {"valence_band_top_eV": -0.92, "conduction_band_bottom_eV": 2.95}}, "host_static_permittivity_in_r²SCAN_principal_values": [6.5, 6.9, 7.7], "r²SCAN": {"moments_and_shares": "within VASP's atomic spheres", "nearest_atoms_of_the_replaced_atom_Å": {"O": [1.96, 1.96, 1.97, 1.97]}, "by_charge": {"+3": {"no_atom_moved_in_this_functional": true, "nearest_atoms_Å": {"O": [1.73, 1.73, 1.74, 1.74]}, "guest_off_its_site_Å": 0.02, "largest_move_of_a_host_atom_Å": 0.24, "the_cell's_moment_μB": 1, "moment_on_the_guest_μB": 1.03, "highest_filled_orbital": {"eV": -0.05, "percent_on_the_guest": 52}, "lowest_empty_orbital": {"eV": 0.43, "percent_on_the_guest": 61}}, "+2": {"no_atom_moved_in_this_functional": true, "nearest_atoms_Å": {"O": [1.79, 1.79, 1.79, 1.8]}, "guest_off_its_site_Å": 0.02, "largest_move_of_a_host_atom_Å": 0.18, "the_cell's_moment_μB": 2, "moment_on_the_guest_μB": 1.78, "highest_filled_orbital": {"eV": 0.18, "percent_on_the_guest": 51}, "lowest_empty_orbital": {"eV": 2.34, "percent_on_the_guest": 72}}, "+1": {"nearest_atoms_Å": {"O": [1.91, 1.91, 1.91, 1.95]}, "guest_off_its_site_Å": 0.09, "largest_move_of_a_host_atom_Å": 0.14, "the_cell's_moment_μB": 3, "moment_on_the_guest_μB": 2.56, "highest_filled_orbital": {"eV": 1.58, "percent_on_the_guest": 68}, "lowest_empty_orbital": {"eV": 2.83, "percent_on_the_guest": 78}}, "0": {"nearest_atoms_Å": {"O": [1.97, 2.06, 2.06, 2.08]}, "guest_off_its_site_Å": 0.01, "largest_move_of_a_host_atom_Å": 0.11, "the_cell's_moment_μB": 4, "moment_on_the_guest_μB": 3.27, "highest_filled_orbital": {"eV": 2.83, "percent_on_the_guest": 81}, "lowest_empty_orbital": {"eV": 3.47, "percent_on_the_guest": 4}}}}, "HSE06": {"moments_and_shares": "Hirshfeld's and Voronoi's, in our DFT code", "nearest_atoms_of_the_replaced_atom_Å": {"O": [1.96, 1.96, 1.97, 1.98]}, "by_charge": {"+2": {"nearest_atoms_Å": {"O": [1.78, 1.78, 1.78, 1.79]}, "guest_off_its_site_Å": 0.01, "largest_move_of_a_host_atom_Å": 0.19, "the_cell's_moment_μB": 2, "moment_on_the_guest_μB": 1.81, "highest_filled_orbital": {"eV": -0.06, "percent_on_the_guest": 23}, "lowest_empty_orbital": {"eV": 3.97, "percent_on_the_guest": 62}}, "+1": {"nearest_atoms_Å": {"O": [1.88, 1.88, 1.89, 1.94]}, "guest_off_its_site_Å": 0.07, "largest_move_of_a_host_atom_Å": 0.15, "the_cell's_moment_μB": 3, "moment_on_the_guest_μB": 2.69, "highest_filled_orbital": {"eV": 1.33, "percent_on_the_guest": 55}, "lowest_empty_orbital": {"eV": 4.52, "percent_on_the_guest": 51}}, "0": {"nearest_atoms_Å": {"O": [1.97, 2.05, 2.06, 2.08]}, "guest_off_its_site_Å": 0.02, "largest_move_of_a_host_atom_Å": 0.1, "the_cell's_moment_μB": 4, "moment_on_the_guest_μB": 3.58, "highest_filled_orbital": {"eV": 2.69, "percent_on_the_guest": 72}, "lowest_empty_orbital": {"eV": 4.72, "percent_on_the_guest": 2}}}}, "DD-RSH-CAM": {"moments_and_shares": "Hirshfeld's and Voronoi's, in our DFT code", "nearest_atoms_of_the_replaced_atom_Å": {"O": [1.96, 1.96, 1.96, 1.97]}, "by_charge": {"+2": {"nearest_atoms_Å": {"O": [1.76, 1.77, 1.77, 1.77]}, "guest_off_its_site_Å": 0.01, "largest_move_of_a_host_atom_Å": 0.2, "the_cell's_moment_μB": 2, "moment_on_the_guest_μB": 1.88, "highest_filled_orbital": {"eV": -0.24, "percent_on_the_guest": 1}, "lowest_empty_orbital": {"eV": 6.15, "percent_on_the_guest": 36}}, "+1": {"nearest_atoms_Å": {"O": [1.88, 1.88, 1.89, 1.94]}, "guest_off_its_site_Å": 0.06, "largest_move_of_a_host_atom_Å": 0.14, "the_cell's_moment_μB": 3, "moment_on_the_guest_μB": 2.74, "highest_filled_orbital": {"eV": 0.44, "percent_on_the_guest": 35}, "lowest_empty_orbital": {"eV": 6.5, "percent_on_the_guest": 2}}, "0": {"nearest_atoms_Å": {"O": [1.98, 2.07, 2.07, 2.1]}, "guest_off_its_site_Å": 0.02, "largest_move_of_a_host_atom_Å": 0.12, "the_cell's_moment_μB": 4, "moment_on_the_guest_μB": 3.66, "highest_filled_orbital": {"eV": 2.08, "percent_on_the_guest": 65}, "lowest_empty_orbital": {"eV": 6.61, "percent_on_the_guest": 2}}}}}, "structure": {"host": {"relaxed_in": "r²SCAN", "relaxed_by": "our DFT code", "cell": {"a": 3.265, "b": 5.614, "c": 5.153}, "sites": [["Mg", "2a", 0, 0.1706, 0], ["Zn", "2b", 0.5, 0.333, 0.5002], ["O", "2a", 0, 0.1638, 0.6163], ["O", "2b", 0.5, 0.3324, 0.1146]], "starting_structure": "an ordered model of a disordered alloy, made by putting other elements into a structure from the Materials Project or the Crystallography Open Database and relaxing it with the learned potential PET-OMat"}, "defect_in_r²SCAN": {"supercell_vectors_Å": [[-6.529, 5.614, 5.153], [-6.529, 5.614, -5.153], [-6.529, -5.614, 5.153]], "the_16_nearest_atoms_from_the_guest_by_charge_Å": {"+3": [["O", 0.0, -1.63, 0.57], ["O", 0.0, -0.01, -1.73], ["O", 1.46, 0.79, 0.51], ["O", -1.46, 0.79, 0.5], ["O", 0.0, -0.02, 3.17], ["Mg", 0.0, -1.95, -2.57], ["Mg", 0.0, -1.9, 2.64], ["Mg", -3.31, -0.02, 0.0], ["Mg", 3.31, -0.02, 0.0], ["Zn", 1.64, 0.93, 2.72], ["Zn", -1.64, 0.93, 2.72], ["Zn", 1.76, 1.0, -2.63], ["Zn", 1.62, 2.9, -0.01], ["Zn", -1.62, 2.9, -0.01], ["Zn", -1.77, 1.0, -2.63], ["Zn", -1.78, -2.89, -0.03]], "+2": [["O", 0.0, -1.71, 0.54], ["O", 1.5, 0.84, 0.53], ["O", -1.5, 0.84, 0.53], ["O", 0.0, -0.03, -1.8], ["O", 0.0, -0.03, 3.14], ["Mg", 0.0, -1.91, 2.59], ["Mg", 0.0, -1.93, -2.59], ["Zn", 1.64, 0.92, 2.64], ["Zn", -1.64, 0.92, 2.64], ["Zn", 1.7, 0.95, -2.61], ["Zn", -1.7, 0.96, -2.61], ["Zn", 1.62, 2.86, -0.03], ["Mg", 3.29, -0.01, -0.02], ["Zn", -1.62, 2.86, -0.03], ["Mg", -3.29, -0.01, -0.02], ["Zn", -1.71, -2.84, -0.04]], "+1": [["O", 0.01, 0.01, -1.91], ["O", 1.57, 0.97, 0.48], ["O", -1.56, 0.99, 0.48], ["O", 0.02, -1.88, 0.51], ["O", 0.01, -0.01, 3.05], ["Mg", 0.01, -1.91, 2.52], ["Zn", -1.63, 0.98, 2.53], ["Zn", 1.65, 0.97, 2.53], ["Mg", 0.01, -1.87, -2.63], ["Mg", -3.26, 0.06, -0.08], ["Zn", -1.64, 0.98, -2.65], ["Zn", 1.66, 0.98, -2.65], ["Zn", -1.67, -2.81, -0.1], ["Mg", 3.28, 0.05, -0.08], ["Zn", 1.7, -2.82, -0.1], ["Zn", 1.62, 2.9, -0.09]], "0": [["O", 0.0, -0.04, -1.97], ["O", -1.71, 0.96, 0.62], ["O", 1.72, 0.96, 0.62], ["O", 0.0, -1.98, 0.64], ["O", 0.0, -0.05, 3.15], ["Zn", -1.64, 0.91, -2.56], ["Zn", 1.65, 0.91, -2.56], ["Mg", 0.0, -1.92, -2.56], ["Zn", -1.65, 0.92, 2.59], ["Zn", 1.66, 0.92, 2.59], ["Mg", 0.0, -1.94, 2.6], ["Zn", -1.63, 2.81, 0.0], ["Zn", 1.64, 2.81, 0.0], ["Mg", -3.28, -0.01, 0.0], ["Zn", -1.64, -2.83, 0.01], ["Mg", 3.28, -0.01, 0.0]]}}}, "notes": {"on all the methods": ["Charges from +4 to 0 were calculated, in a supercell of 64 atoms whose images lie 10.0 Å apart. There, at one mean-value k-point, away from Γ, VASP relaxed 56 defect structures with PBEsol, and then, with r²SCAN, the best at each charge that the defect held. A relaxation stops, often at its first step in the second functional, once it is predicted to gain under 4 meV more in the first or 8 meV in the second (16 after its first step), and that gain is counted. One that runs out of steps may have up to 50 meV left. The size correction (after Kumagai and Oba) uses a static permittivity of 6.5 to 7.7 by axis. Of the structures in PBEsol, 24 began from random distortions, at charges of +3, +2, +1 and 0. Where PBEsol left other forms near the best there, the lowest few were relaxed in r²SCAN too. That stage found no clearly lower state that is counted.", "Only the nearest neighbours are listed, so longer bonds may be left out.", "Every value leaves out spin–orbit coupling, which in r²SCAN hardly changes the host's gap.", "The host was relaxed with its symmetry kept. On a coarser k-mesh that both codes took, VASP's gap with the supercell's PAW files differs from our DFT code's in HSE06 by −0.040 eV (−1.0%), and in DD-RSH-CAM by −0.059 eV (−1.0%). The conduction-band bottom is set by our DFT code's gap, so depths below it from VASP's cells would change by as much against VASP's own.", "DD-RSH-CAM's share of exact exchange comes from the electronic permittivity in r²SCAN, and wasn't made self-consistent. Fitted to the screening in the random-phase approximation on r²SCAN's bands, its inverse range is 1.39 Å⁻¹.", "The search can still miss a lower structure. In 91 settled defects of a random sample, twelve further random starting structures at each charge that they held lowered the least energy at some Fermi level by over 0.1 eV in 11, in r²SCAN's first supercell. The median of those falls was 0.4 eV (17% of the gap), and the largest 1.9 eV. Counting unstable charges too, 27 of 424 states fell by over 0.1 eV. This record's values include no such further random structures.", "To scale any error here, 0.1 eV is 2.6% of this crystal's gap in HSE06. The tests and other runs of ours that the methods' notes cite mostly used earlier builds of the programs."], "on r²SCAN": ["Aligned by the mean electrostatic potential, HSE06's valence-band top lies 0.92 eV below r²SCAN's, and its conduction-band bottom 0.29 eV above r²SCAN's, whose gap is 2.66 eV with the supercell's settings. Unless it is said below, a deep level stays put while those edges move, so its depth changes by that edge's shift.", "With r²SCAN, VASP also relaxed the states that are stable or nearly so in a larger supercell, of 160 atoms whose images lie 13.1 Å apart, and corrected them likewise. That changed their energies by −0.10 eV at +3, −0.07 eV at +2, −0.03 eV at +1 and −0.01 eV at 0. The results include those changes, while the structures and the relaxation that follows a capture are the first cell's. Any other charge takes the change of the nearest one that was repeated. Counting from the valence-band top, the first cell alone gave (+3/+2) at 0.08 eV; (+2/+1) at 2.13 eV; (+1/0) at 3.48 eV.", "At a charge of +3, with one unpaired electron and 90% of the atoms' spin on one Cr, it has 4 O at 1.73 Å, where Mg had 4 O at 1.97 Å. At a charge of +2, with two unpaired electrons and 96% of the atoms' spin on one Cr, it has 4 O at 1.80 Å, where Mg had 4 O at 1.97 Å. At a charge of +1, with three unpaired electrons and 95% of the atoms' spin on one Cr, it has 4 O at 1.91 to 1.95 Å, where Mg had 4 O at 1.97 Å. At a charge of 0, with four unpaired electrons and 96% of the atoms' spin on one Cr, it has 4 O at 1.97 to 2.08 Å, where Mg had 4 O at 1.97 Å.", "These energies put the crystal 51 meV per atom above its competing phases of other formulas, so it is taken as level with them, which narrows the chemical potentials' range or fixes them.", "At a charge of +1 the defect can capture a hole from the valence-band top, which frees 2.16 eV. The atoms then move, by 1.7 amu^½ Å in mass-weighted distance, and give 1.18 eV to phonons, so the emission peaks at 0.99 eV. Of that relaxation, 0.29 eV is the correction for the cell's size, mostly for the ions' polarisation beyond it. The motion and its forces are only those within the cell. By the forces that set off that motion, the phonons' mean energy is 66 meV, and so the Huang–Rhys factor is 18. That makes the band 0.66 eV wide at half its height in the cold, and 0.71 eV at 300 K. The two states' parabolas cross 0.21 eV up, which is the classical barrier to capture without light. Any error in HSE06's gap passes into these energies. Stiff modes rule the phonons' mean energy, so the Huang–Rhys factor is a lower bound. This isn't the light of a transition within Cr's own d or f shells, which wasn't calculated. In our tests of an earlier version of this method in GaN, emission peaks were 0.15 to 0.9 eV too low, or 4 to 26% of its gap.", "Where Cr has a partly filled d or f shell, its levels are less sure, since r²SCAN misplaces such a shell. No run was made at a negative charge, since the search stops where PBEsol shows no level of the defect's own for more electrons, so such a state isn't ruled out. That near the valence-band top, and at so high a charge, (+3/+2) may not lie in the gap at all, given the error of the correction for the cell's size.", "O₂ is taken as no richer than at 1000 K and 1 bar, and all else is at 0 K. With the Fermi level less than 1.84 eV above the valence-band top its energy is below zero, so it would form until it had pushed the Fermi level back. No growth is in equilibrium with so unstable a crystal. ", "At a charge of +4, where it isn't stable, the last carriers may be the band's own, which only so small a cell holds near the defect. The size correction reaches 5.0 eV in the first supercell, so the energy at a charge of +4 and +3 is less sure. The level (+3/+2) lies inside r²SCAN's own valence band, and would leave the gap if it moved with that edge to HSE06's. HSE06 often makes so wide a gap too narrow, by a few tenths of an eV or, in the widest, by over 2 eV, so levels may lie further from one edge or both than is given, and one just inside the true gap may be missed. The edges' error also passes into the formation energies of charged states, and of those with a shallow or localised carrier.", "The chemical potentials rest on energies at 0 K in r²SCAN, by our DFT code, of the elements, the host and any competing phases, each relaxed within its symmetry and searched for lower magnetic states in small cells. Those phases were picked from lists of known and predicted crystals by earlier calculations and learned potentials' estimates, so one may have been missed. Unmeasured cells that seem to be only the host with a little of the guest weren't counted."], "on HSE06": ["Our DFT code then relaxed the perfect cell and five of the defect's structures in HSE06, on the same lattice. The perfect cell's atoms moved by up to 0.01 Å, which gained 0.01 eV, and the defect's structures were given the same moves beforehand. The valence-band top and the gap of 3.87 eV are HSE06's by our DFT code for the crystal's own cell, whose atoms were relaxed likewise, but on a k-mesh and with its symmetry kept. That hardly changed the gap.", "At each structure's end our DFT code searched for a lower electronic state, with the net spin free. The atoms were held in that search, so it can miss a state that is lower only once they have moved. For the states that count it found none more than 0.03 eV lower.", "With r²SCAN, VASP also relaxed the states that are stable or nearly so in a larger supercell, of 160 atoms whose images lie 13.1 Å apart, and corrected them likewise. That changed their energies by −0.10 eV at +3, −0.07 eV at +2, −0.03 eV at +1 and −0.01 eV at 0. HSE06 wasn't run in that cell, and its energies at those charges are given the same changes. Any other charge takes the change of the nearest one that was repeated.", "As the Fermi level rises through the gap, the defect's charge goes from +2 to +1, then 0. (+2/+1) lies 1.85 eV above the valence-band top and 2.01 eV below the conduction-band bottom. (+1/0) lies 3.26 eV above the valence-band top and 0.61 eV below the conduction-band bottom. No negative state was found to be stable in the gap.", "Counting from the valence-band top, the study from r²SCAN's energies, in the same gap, has (+3/+2) at 0.11 eV; (+2/+1) at 2.16 eV; (+1/0) at 3.50 eV.", "At a charge of +2, with two unpaired electrons and 91% of the atoms' spin on one Cr, it has 4 O at 1.78 Å, where Mg had 4 O at 1.97 Å. At a charge of +1, with three unpaired electrons and 90% of the atoms' spin on one Cr, it has 4 O at 1.88 to 1.94 Å, where Mg had 4 O at 1.97 Å. At a charge of 0, with four unpaired electrons and 89% of the atoms' spin on one Cr, it has 4 O at 1.97 to 2.08 Å, where Mg had 4 O at 1.97 Å.", "The defect's own relaxation in HSE06 gained 0.14 eV at +4, 0.10 eV at +3, 0.03 eV at +2, 0.04 eV at +1 and 0.01 eV at 0.", "At a charge of +2 the defect can capture an electron from the conduction-band bottom, which frees 2.01 eV. The atoms then move, by 1.8 amu^½ Å in mass-weighted distance, and give 1.35 eV to phonons, so the emission peaks at 0.66 eV. Of that relaxation, 0.32 eV is the correction for the cell's size, mostly for the ions' polarisation beyond it. The motion and its forces are only those within the cell. By the forces that set off that motion, the phonons' mean energy is 86 meV, and so the Huang–Rhys factor is 16. That makes the band 0.80 eV wide at half its height in the cold, and 0.83 eV at 300 K. The two states' parabolas cross 0.08 eV up, which is the classical barrier to capture without light. Any error in HSE06's gap passes into these energies. Stiff modes rule the phonons' mean energy, so the Huang–Rhys factor is a lower bound. This isn't the light of a transition within Cr's own d or f shells, which wasn't calculated. By these energies so much of what the capture frees goes to phonons that it would hardly give light, so its peak and width are only for information. This hybrid's light, as it's calculated here, wasn't checked against measurement.", "Where Cr has a partly filled d or f shell, its levels are less sure, since its starting structures and spins come from semilocal functionals, and a hybrid too can misplace such a shell. No run was made at a negative charge, since the search stops where PBEsol shows no level of the defect's own for more electrons, so such a state isn't ruled out.", "HSE06 often makes so wide a gap too narrow, by a few tenths of an eV or, in the widest, by over 2 eV, so levels may lie further from one edge or both than is given, and one just inside the true gap may be missed."], "on DD-RSH-CAM": ["Our DFT code then relaxed the perfect cell and five of the defect's structures in DD-RSH-CAM, on the same lattice. The perfect cell's atoms moved by up to 0.01 Å, which gained 0.01 eV, and the defect's structures were given the same moves beforehand. The valence-band top and the gap of 5.73 eV are DD-RSH-CAM's by our DFT code for the crystal's own cell, whose atoms were relaxed likewise, but on a k-mesh and with its symmetry kept. That widened the gap by 0.01 eV. DD-RSH-CAM's share of exact exchange falls from 100% at short range to 30% at long range, which is the inverse of the crystal's electronic permittivity, and is half way between at 0.3 Å.", "At each structure's end our DFT code searched for a lower electronic state, with the net spin free. The atoms were held in that search, so it can miss a state that is lower only once they have moved. For the states that count it found none more than 0.03 eV lower.", "With r²SCAN, VASP also relaxed the states that are stable or nearly so in a larger supercell, of 160 atoms whose images lie 13.1 Å apart, and corrected them likewise. That changed their energies by −0.10 eV at +3, −0.07 eV at +2, −0.03 eV at +1 and −0.01 eV at 0. DD-RSH-CAM wasn't run in that cell, and its energies at those charges are given the same changes. Any other charge takes the change of the nearest one that was repeated.", "As the Fermi level rises through the gap, the defect's charge goes from +2 to +1, then 0. (+2/+1) lies 2.35 eV above the valence-band top and 3.38 eV below the conduction-band bottom. (+1/0) lies 4.31 eV above the valence-band top and 1.42 eV below the conduction-band bottom. No negative state was found to be stable in the gap.", "Counting from the valence-band top, the study from r²SCAN's energies, in HSE06's gap of 3.9 eV, has (+3/+2) at 0.11 eV; (+2/+1) at 2.16 eV; (+1/0) at 3.50 eV. That puts (+3/+2) 3.75 eV, (+2/+1) 1.70 eV and (+1/0) 0.36 eV below HSE06's conduction-band bottom.", "At a charge of +2, with two unpaired electrons and 94% of the atoms' spin on one Cr, it has 4 O at 1.77 Å, where Mg had 4 O at 1.97 Å. At a charge of +1, with three unpaired electrons and 91% of the atoms' spin on one Cr, it has 4 O at 1.88 to 1.94 Å, where Mg had 4 O at 1.97 Å. At a charge of 0, with four unpaired electrons and 92% of the atoms' spin on one Cr, it has 4 O at 1.98 to 2.10 Å, where Mg had 4 O at 1.97 Å.", "The defect's own relaxation in DD-RSH-CAM gained 0.43 eV at +4, 0.26 eV at +3, 0.07 eV at +2, 0.03 eV at +1 and 0.02 eV at 0.", "At a charge of +2 the defect can capture an electron from the conduction-band bottom, which frees 3.38 eV. The atoms then move, by 1.9 amu^½ Å in mass-weighted distance, and give 1.61 eV to phonons, so the emission peaks at 1.77 eV. Of that relaxation, 0.33 eV is the correction for the cell's size, mostly for the ions' polarisation beyond it. The motion and its forces are only those within the cell. By the forces that set off that motion, the phonons' mean energy is 91 meV, and so the Huang–Rhys factor is 18. That makes the band 0.90 eV wide at half its height in the cold, and 0.93 eV at 300 K. The two states' parabolas cross 0.48 eV up, which is the classical barrier to capture without light. Any error in DD-RSH-CAM's gap passes into these energies. Stiff modes rule the phonons' mean energy, so the Huang–Rhys factor is a lower bound. This isn't the light of a transition within Cr's own d or f shells, which wasn't calculated. This hybrid's light, as it's calculated here, wasn't checked against measurement.", "Where Cr has a partly filled d or f shell, its levels are less sure, since its starting structures and spins come from semilocal functionals, and a hybrid too can misplace such a shell. No run was made at a negative charge, since the search stops where PBEsol shows no level of the defect's own for more electrons, so such a state isn't ruled out.", "In our tests on oxides of Zn, Cd or main-group metals, DD-RSH-CAM's gap was usually wider than the measured one, in nine of them by 0.7 eV on average. So this gap may be too wide, and levels may lie nearer one edge or both than is given."]}, "run_times": ["HSE06 single point, with a search for lower states, in our DFT code, 2 runs (64 atoms): 159 to 872 s each on 8 vCPUs (AMD EPYC).", "HSE06 relaxation, with a search for lower states, in our DFT code, 6 runs (64 atoms): 133 to 2,988 s each on 8 vCPUs (AMD EPYC, Intel Xeon).", "HSE06 band edges of the host in our DFT code (8 atoms): 12 s on 16 vCPUs (AMD EPYC).", "HSE06 relaxation of the host's own cell in our DFT code (8 atoms): 16 s on 8 vCPUs (AMD EPYC).", "HSE06 band edges of the host in our DFT code (8 atoms): 24 s on 8 vCPUs (AMD EPYC).", "DD-RSH-CAM single point, with a search for lower states, in our DFT code, 2 runs (64 atoms): 240 to 2,290 s each on 8 vCPUs (AMD EPYC).", "DD-RSH-CAM relaxation, with a search for lower states, in our DFT code, 6 runs (64 atoms): 191 to 3,774 s each on 8 vCPUs (AMD EPYC, Intel Xeon).", "DD-RSH-CAM band edges of the host in our DFT code (8 atoms): 14 s on 16 vCPUs (AMD EPYC).", "DD-RSH-CAM relaxation of the host's own cell in our DFT code (8 atoms): 81 s on 8 vCPUs (Intel Xeon).", "DD-RSH-CAM band edges of the host in our DFT code (8 atoms): 54 s on 8 vCPUs (Intel Xeon).", "HSE06 single point of a reference in our DFT code, 2 runs (2 atoms): 24 to 29 s each on 8 vCPUs (AMD EPYC).", "r²SCAN single point, with a search for lower states, in our DFT code, 5 runs (64 atoms): 29 to 210 s each on 8 vCPUs (AMD EPYC, Intel Xeon).", "r²SCAN single point of a reference in our DFT code, 2 runs (2 atoms): 4 to 8 s each on 8 vCPUs (AMD EPYC)."]}